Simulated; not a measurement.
{"formula": "Ba2TiOF6", "space_group": "Cc", "property": "orbital make-up of the electronic states", "method": {"name": "r²SCAN, with Löwdin's projections of the states", "program": "our DFT code", "known_error": "In our tests on 61 crystals, our DFT code and VASP agreed within 0.05 eV on a centre and 1 point on a share nine times in ten, but another choice of orbitals often changes a share by 10 to 60% of itself, and typically moves a centre by 0.1 eV, or by 0.3 for an early metal's d and 0.7 for a metal's p."}, "notes": ["Our DFT code projects the states on free atoms' orbitals, made orthogonal by Löwdin's method, and our own script averages over energy, so counts and shares are approximate.", "A shell's centre is the mean energy of the middle 80% of its filled states, over all its element's atoms, and its marks are the means around their 10% and 90% points. Its count includes its share of the bonds, so a formally empty shell has one too.", "What a shell has below the lowest energy that is counted, as in the 2s bands of N, O and F, is left out, so its count can be short.", "Energies are from the valence-band top, and states are counted down to −12 eV, or −17 for Ba 5p. A shell may have gaps between its marks, so its centre is a mean and needn't be a level. Weight in a distant band can pull a mark far out, and the centre too.", "The shares of the highest filled and the lowest empty state are means over any states that are degenerate with them. Those within 0.3 eV can differ, since a flatter band nearby can outweigh that state.", "The rest of the states lies in shells that aren't named, such as most elements' outer s, or in no orbital, as between the atoms. Most metals' empty p shells aren't projected on, so their neighbours' counts and shares take in part of that weight.", "The empty d shell of Ba is projected on for the shares, and not for the counts.", "The d shell of Ba is wide enough to take in part of the neighbours' states, so its weight in the filled states can be too high.", "These states are calculated without spin–orbit coupling, which would split Ba 5p.", "The remaining notes are on the crystal's structure and ground state.", "In a wide-gap oxide of Ti, V, Nb, Ta, Mo or W, the gap in r²SCAN is typically 0 to 15% below the measured edge of absorption, by our tests."], "values": {"filled_shells": {"Ba 5p": {"electrons_per_atom": 5.9, "centre_eV": -9.02, "lower_mark_eV": -9.2, "upper_mark_eV": -7.9}, "Ti 3d": {"electrons_per_atom": 1.9, "centre_eV": -2.87, "lower_mark_eV": -3.8, "upper_mark_eV": -0.3}, "O 2p": {"electrons_per_atom": 4.9, "centre_eV": -0.92, "lower_mark_eV": -3.3, "upper_mark_eV": -0.1}, "F 2p": {"electrons_per_atom": 5.7, "centre_eV": -2.12, "lower_mark_eV": -3.6, "upper_mark_eV": -0.7}}, "shares_within_0.3_eV_of_the_valence_band_top_percent": {"O 2p": 64, "F 2p": 27, "Ti 3d": 6, "Ba 5d": 1, "the rest": 2}, "shares_within_0.3_eV_of_the_conduction_band_bottom_percent": {"Ti 3d": 86, "F 2p": 10, "O 2p": 2, "Ba 5d": 1, "the rest": 1}, "shares_of_the_highest_filled_state_percent": {"O 2p": 83, "F 2p": 11, "Ti 3d": 2, "the rest": 4}, "shares_of_the_lowest_empty_state_percent": {"Ti 3d": 86, "F 2p": 10, "O 2p": 1, "Ba 5d": 1, "the rest": 2}}, "structure": {"cell": {"a": 11.412, "b": 9.306, "c": 7.224, "beta": 126.72}, "sites": [["Ba", "4a", 0, 0.1204, 0], ["Ba", "4a", 0.2027, 0.3264, 0.6549], ["Ti", "4a", 0.3765, 0.0062, 0.5687], ["O", "4a", 0.372, 0.0629, 0.7931], ["F", "4a", 0.0016, 0.1457, 0.3716], ["F", "4a", 0.0582, 0.4053, 0.177], ["F", "4a", 0.1871, 0.0863, 0.8901], ["F", "4a", 0.2814, 0.1824, 0.3908], ["F", "4a", 0.3164, 0.4585, 0.0477], ["F", "4a", 0.4768, 0.1688, 0.2085]], "relaxed_in": "r²SCAN", "starting_structure": "a measured one from the Crystallography Open Database"}, "ground_state": {"method": "r²SCAN", "program": "our DFT code", "energy_above_hull_meV_per_atom": 7, "magnetic_order": "none"}, "notes_on_the_results": {"notes": ["The highest energy at which Ba 5p holds most of the states is −8.70 eV, and the next band begins 4.70 eV above that."]}, "run_times": {"this_property": ["Our DFT code, r²SCAN single point with density of states, 2 runs (20 atoms, 80 k-points, 810-point k-mesh for the density of states): 53 s to 2.1 min each on 16 vCPUs.", "Of these, the runs added for the analysis of the shells used 14 vCPU-minutes.", "Of these, the runs added for the analysis of the band edges used 33 vCPU-minutes."]}}